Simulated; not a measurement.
{"formula": "Y2ScAu2", "space_group": "P4/mbm", "property": "Mössbauer parameters", "of": {"nucleus": "197Au"}, "method": {"name": "r²SCAN", "program": "dft", "known_error": "Those of linear gold(I) were 11 to 38% too small, and those of square-planar gold(III) up to 1.9 mm/s off, most of all where the measured one is near zero. These runs use the DFT code's usual PAW data, as the ground state did."}, "notes": ["The hyperfine field rests on the calculated magnetic order, leaves out its orbital and dipolar parts, which can be as large, and isn't given as a value. It has hardly been tested at this nucleus, and may be several times off.", "Spin–orbit coupling is left out, which can move the gradients at and beside Au. In our tests it moved some heavy elements' by next to nothing, and Bi's in Bi₂Se₃ by over half.", "The gradients are those of the magnetic state, whose order, uneven filling of the orbitals or slight distortion can give a site a gradient or an asymmetry that the structure's symmetry forbids.", "The line was fitted to shifts from −1.47 to +2.45 mm/s, so one outside that range may be further off.", "The remaining notes are on the crystal's structure and ground state.", "r²SCAN can give a metal moments that are too large, or that the real one lacks, and can choose the wrong order."], "values": {"sites": {"Au": {"isomer_shift_mm_per_s": null, "quadrupole_splitting_mm_per_s": 2.71, "Vzz_1e21_V_per_m2": 25.6, "asymmetry": 0, "Vzz_axis": "along c", "contact_hyperfine_field_T": null}}}, "structure": {"cell": {"a": 7.94, "c": 3.827}, "sites": [["Y", "4g", 0.1638, 0.6638, 0], ["Sc", "2b", 0, 0, 0.5], ["Au", "4h", 0.3647, 0.8647, 0.5]], "relaxed_in": "r²SCAN", "starting_structure": "a calculated one from the Alexandria database"}, "ground_state": {"method": "r²SCAN", "program": "dft", "energy_above_hull_meV_per_atom": 79, "magnetic_order": "ferromagnetic"}, "notes_on_the_results": {"notes": ["The parameters are for atoms at rest. Velocities are for the γ ray of 77.3 keV. The splitting has the sign of eQVzz, for the ground level's tabulated quadrupole moment Q of +547 mb (Stone, IAEA, INDC(NDS)-0833, 2021).", "At Au the isomer shift comes out as +6.85 mm/s.", "At Au the calculation gives a contact hyperfine field of −34.0 T, counted as positive along the crystal's net spin moment.", "By Löwdin's projections in the DFT code, Au's d orbitals hold 9.57 electrons, and dxy + dx²−y² − (dxz + dyz)/2 − dz² is −0.01, with z along the axis of Vzz. These counts move charge from anions to cations, so they compare only between sites with like neighbours, and to about 0.03 electron. A positive imbalance makes Vzz more positive, but uneven p orbitals, which aren't counted, often outweigh it.", "The isomer shift is against a source in Pt, from the density at the nucleus by a straight line that is fitted to the measured shifts of 12 sites. It misses those by nearly a fifth of their range, so the shift isn't given as a value."]}, "run_times": {"this_property": ["r²SCAN single point with electric field gradients (10 atoms, 1,664 k-points, spin-polarised): 84 s on 16 vCPUs (Intel Xeon).", "r²SCAN single point with electric field gradients on a coarser k-mesh as a check (10 atoms, 792 k-points, spin-polarised): 4.9 min on 4 vCPUs (Intel Xeon).", "r²SCAN single point (10 atoms, 448 k-points, spin-polarised): 28 s on 16 vCPUs (Intel Xeon).", "Together these used 49 vCPU-minutes."]}}